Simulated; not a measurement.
{"formula": "SrPtBi", "space_group": "Pnma", "property": "orbital make-up of the electronic states", "method": {"name": "r²SCAN+rVV10, with Löwdin's projections of the states", "program": "our DFT code", "known_error": "In our tests on 61 crystals, our DFT code and VASP agreed within 0.05 eV on a centre and 1 point on a share nine times in ten, but another choice of orbitals often changes a share by 10 to 60% of itself, and typically moves a centre by 0.1 eV, or by 0.3 for an early metal's d and 0.7 for a metal's p."}, "notes": ["Our DFT code projects the states on free atoms' orbitals, made orthogonal by Löwdin's method, and our own script averages over energy, so counts and shares are approximate.", "A shell's centre is the mean energy of the middle 80% of its filled states, over all its element's atoms, and its marks are the means around their 10% and 90% points. Its count includes its share of the bonds, so a formally empty shell has one too.", "Energies are from the Fermi level, and states are counted down to −12 eV, or −17 for Bi 6s and Bi 6p. A shell may have gaps between its marks, so its centre is a mean and needn't be a level. Weight in a distant band can pull a mark far out, and the centre too.", "Densities of states are of both spins, and are converged to about 5%, except beside narrow peaks and in dips. Those at the Fermi level are averaged over about 0.1 eV, so beside a steep edge they take in its tail.", "The rest of the states lies in shells that aren't named, such as most elements' outer s, or in no orbital, as between the atoms. Most metals' empty p shells aren't projected on, so their neighbours' counts and shares take in part of that weight.", "The empty d shell of Sr is projected on for the shares, and not for the counts.", "The d shell of Sr is wide enough to take in part of the neighbours' states, so its weight at the Fermi level can be too high.", "These states are calculated without spin–orbit coupling, which would split Bi 6p and Pt 5d."], "caution": "The crystal's structure or ground state is in some doubt; see the notes after the results.", "values": {"filled_shells": {"Pt 5d": {"electrons_per_atom": 9.3, "centre_eV": -2.89, "lower_mark_eV": -4.1, "upper_mark_eV": -1.5}, "Bi 6s": {"electrons_per_atom": 1.8, "centre_eV": -11.29, "lower_mark_eV": -11.8, "upper_mark_eV": -6.5}, "Bi 6p": {"electrons_per_atom": 3.8, "centre_eV": -3.02, "lower_mark_eV": -5.1, "upper_mark_eV": -0.5}}, "states_at_the_fermi_level_per_eV_per_atom": 0.48, "mean_states_per_eV_per_atom_in_ranges_from_the_fermi_level": {"−1.5 to 0 eV": 0.59, "−0.3 to 0 eV": 0.49, "0 to 0.3 eV": 0.4, "0 to 1.5 eV": 0.24}, "shares_at_the_fermi_level_percent": {"Bi 6p": 39, "Sr 4d": 27, "Pt 5d": 25, "Bi 6s": 1, "the rest": 8}, "states_at_the_fermi_level_per_eV_per_atom_of_its_element": {"Sr 4d": 0.39, "Pt 5d": 0.36, "Bi 6s": 0.021, "Bi 6p": 0.57}}, "structure": {"cell": {"a": 7.791, "b": 4.792, "c": 8.231}, "sites": [["Sr", "4c", 0.0112, 0.25, 0.1943], ["Pt", "4c", 0.3021, 0.25, 0.9124], ["Bi", "4c", 0.1796, 0.25, 0.5884]], "relaxed_in": "r²SCAN+rVV10", "starting_structure": "a calculated one from the Alexandria database"}, "ground_state": {"method": "r²SCAN+rVV10", "program": "our DFT code", "energy_above_hull_meV_per_atom": 0, "magnetic_order": "none"}, "notes_on_the_results": {"notes": ["Within 1.5 eV of the Fermi level the density of states, per eV and atom and averaged over about 0.1 eV, is highest (0.87) at −1.15 eV. Within 1.5 eV of the Fermi level it is lowest (0.071) at +1.30 eV.", "The remaining notes are on the crystal's structure and ground state.", "Only estimates put some other structures of this formula higher, so one may still be lower. They rest partly on a stored DFT result in our DFT code's r²SCAN, shifted by a fit to the scale of our DFT code's r²SCAN+rVV10, and partly on a structure that a learned potential relaxed, and DFT didn't."]}, "run_times": {"this_property": ["Our DFT code, r²SCAN+rVV10 single point with density of states, 2 runs (12 atoms, 200 k-points, 1,008-point k-mesh for the density of states): 43 to 47 s each on 16 vCPUs (AMD EPYC).", "Of these, the runs added for the analysis of the shells (methods run: r²SCAN+rVV10) used 11 vCPU-minutes.", "Of these, the runs added for the analysis of the Fermi level (methods run: r²SCAN+rVV10) used 13 vCPU-minutes.", "A calculation may also rest on runs that weren't added for it."]}}